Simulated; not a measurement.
{"formula": "RuBi4Br2", "space_group": "C2/m", "property": "electric field gradients and quadrupole couplings", "method": {"name": "r²SCAN+rVV10", "program": "dft", "known_error": "In our tests on 74 crystals, 83 quadrupole couplings of various elements lay typically 10% from the measured ones, and within 25% four times in five, though small ones can be far off."}, "notes": ["The gradients are for atoms at rest. Vzz is the tensor's principal value of largest size. A coupling is the size of eQVzz/h, for the isotope's tabulated quadrupole moment Q (Stone, IAEA, INDC(NDS)-0833, 2021, and for Bi arXiv:2503.19488). A site's number counts its element's sites in the structure's order. The gradients are calculated with harder PAW data than usual, which can change the gradients at elements other than Bi by about a tenth.", "Spin–orbit coupling is left out, which can move the gradients at and beside Bi. In our tests it moved some heavy elements' by next to nothing, and Bi's in Bi₂Se₃ by over half.", "The remaining notes are on the crystal's structure and ground state.", "A crystal with this formula and space group has been made, but this one began from another, predicted structure, and needn't have the same arrangement of atoms.", "The ground state's two gaps alone don't show whether spin–orbit coupling has inverted the bands.", "Without spin–orbit coupling, the gap in r²SCAN+rVV10 of a compound of Pb, Bi or Po can be far wider than the real one, as it is in PbTe and Bi₂Te₃."], "caution": "The crystal's structure or ground state is in some doubt; see the notes after the results.", "values": {"sites": {"Ru": {"Vzz_1e21_V_per_m2": -3.69, "asymmetry": 0.51, "isotope": "101Ru", "quadrupole_coupling_size_MHz": 41.0, "highest_NQR_line_MHz": 11.8}, "Bi1": {"Vzz_1e21_V_per_m2": 123, "asymmetry": 0.44, "Vzz_axis": "towards a neighbouring Br", "isotope": "209Bi", "quadrupole_coupling_size_MHz": 1256, "highest_NQR_line_MHz": 206}, "Bi2": {"Vzz_1e21_V_per_m2": 120, "asymmetry": 0.45, "Vzz_axis": "towards a neighbouring Br", "isotope": "209Bi", "quadrupole_coupling_size_MHz": 1229, "highest_NQR_line_MHz": 201}, "Bi3": {"Vzz_1e21_V_per_m2": 42.7, "asymmetry": 0.19, "Vzz_axis": "at 85° to its shortest bond (to Ru)", "isotope": "209Bi", "quadrupole_coupling_size_MHz": 436, "highest_NQR_line_MHz": 72.4}, "Bi4": {"Vzz_1e21_V_per_m2": 26.6, "asymmetry": 0.64, "Vzz_axis": "at 85° to its shortest bond (to Ru)", "isotope": "209Bi", "quadrupole_coupling_size_MHz": 272, "highest_NQR_line_MHz": 43.7}, "Br1": {"Vzz_1e21_V_per_m2": 19.9, "asymmetry": 0.78, "isotope": "79Br", "quadrupole_coupling_size_MHz": 148, "highest_NQR_line_MHz": 81.3}, "Br2": {"Vzz_1e21_V_per_m2": 19.0, "asymmetry": 0.69, "isotope": "79Br", "quadrupole_coupling_size_MHz": 142, "highest_NQR_line_MHz": 76.2}}}, "structure": {"cell": {"a": 15.91, "b": 6.766, "c": 10.589, "beta": 129.49}, "sites": [["Ru", "4g", 0, 0.2092, 0], ["Bi", "4i", 0.0874, 0, 0.2843], ["Bi", "4i", 0.1723, 0, 0.0632], ["Bi", "4i", 0.3366, 0, 0.7788], ["Bi", "4i", 0.444, 0, 0.1377], ["Br", "4i", 0.1035, 0, 0.7274], ["Br", "4i", 0.3252, 0, 0.4288]], "relaxed_in": "r²SCAN+rVV10", "starting_structure": "a calculated one from the Alexandria database"}, "ground_state": {"method": "r²SCAN+rVV10", "program": "dft", "energy_above_hull_meV_per_atom": 0, "magnetic_order": "none"}, "notes_on_the_results": {"notes": ["By Löwdin's projections, Bi1's p orbital along the axis of Vzz holds 0.62 electrons, and the two across it 1.05 each on average; Bi2's p orbital along the axis of Vzz holds 0.63 electrons, and the two across it 1.05 each on average; Bi3's p orbital along the axis of Vzz holds 0.85 electrons, and the two across it 1.04 each on average. These counts move charge from anions to cations, so they compare only between sites with like neighbours, and to about 0.03 electron. In our tests such counts followed large changes of a gradient, but not always those of about 10%.", "The remaining notes are on the crystal's structure and ground state.", "The crystal's relaxation moved far from the starting structure."]}, "run_times": {"this_property": ["r²SCAN+rVV10 single point with electric field gradients (14 atoms, 96 k-points, 800 eV cutoff): 68 s on 16 vCPUs (Intel Xeon).", "r²SCAN+rVV10 single point (14 atoms, 96 k-points): 25 s on 16 vCPUs (Intel Xeon).", "Together these used 25 vCPU-minutes."]}}